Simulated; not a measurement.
{"series": "Ti(N(CH3)2)2Cl* + AlH(CH3)2Cl* → TiH(N(CH3)2)2Cl* + Al(CH3)2Cl*, on the clean faces of conductors", "what_changes": "the face", "about": "These values are gathered from the members' own records, and the series may have further members that aren't given here. A pair of members is compared in the methods that have both. The methods disagree on it if two put it in opposite orders, each by more than any stated margin, and it's otherwise too close to tell if one is within that margin. Signs are counted likewise. A percentage is null where the mean size is within the margin. Agreement between methods doesn't show that they're right.", "quantities": [{"quantity": "the reaction's energy, in eV", "methods_and_checks": ["Plane-wave PAW DFT. rev-vdW-DF2 made the structures and vibrations, from starts that learned potentials proposed, and r²SCAN+rVV10, optB88-vdW and RPBE are single points on those structures. optB88-vdW is close kin to rev-vdW-DF2, so their agreement shows little, and RPBE has no dispersion, so it binds large fragments too weakly. A star marks what is adsorbed. Each fragment is alone in its cell on a clean face, where a film that grows is crowded and rough. Energies are electronic, with no zero-point energy unless they say so. Against 9 binding energies of H, O and small molecules on Ru, Rh and Ir, derived from measurements, the mean absolute error was 0.33 eV (29% of the mean size) in rev-vdW-DF2, 0.49 (43%) in r²SCAN+rVV10, 0.33 (29%) in optB88-vdW and 0.29 (25%) in RPBE. In rev-vdW-DF2, all of them were too strong. RPBE's error is mostly that of NH₃ and two alkanes, which it binds too weakly or not at all. In rev-vdW-DF2, 7 differences between them of over 0.2 eV (0.61 on average) were 25% off, and 100% had the right sign. So rev-vdW-DF2 missed our pass mark (0.2 eV and 25%, with differences under 50% off and 85% right in sign). Trends between faces are barely tested. No measured case had a halogen, a precursor or a large ligand, or was on Mo or a compound. In all 26 whole reactions that were checked against tabulated enthalpies (of metal halides, carbonyls and RuO₄), all four methods put the way from the gaseous precursor to the film too far uphill, by a mean 1.6 to 1.9 eV a molecule (47% to 57% of the mean size). Their spread doesn't show this error, and how it's shared among the steps is unknown."], "members": [{"member": "Al₃Ti(110)", "rev-vdW-DF2": -0.1, "r²SCAN+rVV10": 0.0, "optB88-vdW": -0.1, "RPBE": -0.06}, {"member": "γ-TiAl(110)", "note": "AlH(CH3)2Cl* is 0.19 eV higher in rev-vdW-DF2 in the lowest pose found with no bond past the usual limit.", "rev-vdW-DF2": -0.39, "r²SCAN+rVV10": -0.33, "optB88-vdW": -0.43, "RPBE": -0.41}], "agreement": {"margin": 0.05, "all methods but RPBE": {"on_each_member's_sign": {"agree": 1, "disagree": 0, "too_close_to_tell": 1}, "on_each_pair's_order": {"agree": 1, "disagree": 0}}, "all methods": {"on_each_member's_sign": {"agree": 1, "disagree": 0, "too_close_to_tell": 1}, "on_each_pair's_order": {"agree": 1, "disagree": 0}}, "r²SCAN+rVV10 against rev-vdW-DF2": {"on_each_member's_sign": {"agree": 1, "disagree": 0, "too_close_to_tell": 1}, "on_each_pair's_order": {"agree": 1, "disagree": 0}, "mean_difference": 0.08, "mean_absolute_difference_as_percent_of_the_mean_size": 32.7, "mean_absolute_difference_in_changes_between_members_as_percent_of_their_mean_size": 13.8}, "optB88-vdW against rev-vdW-DF2": {"on_each_member's_sign": {"agree": 2, "disagree": 0}, "on_each_pair's_order": {"agree": 1, "disagree": 0}, "mean_difference": -0.02, "mean_absolute_difference_as_percent_of_the_mean_size": 8.2, "mean_absolute_difference_in_changes_between_members_as_percent_of_their_mean_size": 13.8}, "RPBE against rev-vdW-DF2": {"on_each_member's_sign": {"agree": 2, "disagree": 0}, "on_each_pair's_order": {"agree": 1, "disagree": 0}, "mean_difference": 0.01, "mean_absolute_difference_as_percent_of_the_mean_size": 12.2, "mean_absolute_difference_in_changes_between_members_as_percent_of_their_mean_size": 20.7}}}, {"quantity": "the barrier, as the rise from the reactants to the highest of them, the top and the products, in eV", "methods_and_checks": ["Plane-wave PAW DFT. rev-vdW-DF2 made the structures and vibrations, from starts that learned potentials proposed, and r²SCAN+rVV10, optB88-vdW and RPBE are single points on those structures. optB88-vdW is close kin to rev-vdW-DF2, so their agreement shows little, and RPBE has no dispersion, so it binds large fragments too weakly. A star marks what is adsorbed. Each fragment is alone in its cell on a clean face, where a film that grows is crowded and rough. Energies are electronic, with no zero-point energy unless they say so. Against 15 barriers of small molecules on Ru, Rh, Ir and NiAl, derived from measurements (three are those of functionals that match molecular beams, one of them RPBE), the mean absolute error was 0.41 eV (46% of the mean size) in rev-vdW-DF2, 0.50 (55%) in r²SCAN+rVV10, 0.35 (39%) in optB88-vdW and 0.16 (18%) in RPBE. On average rev-vdW-DF2 put the 7 from the gas 0.56 eV (77%) too low, the 5 splittings on the surface 0.29 eV (31%) too low and the 3 recombinations 0.28 eV (22%) too high. In rev-vdW-DF2, 29 differences between them of over 0.2 eV (0.87 on average) were 58% off, and 86% had the right sign. So rev-vdW-DF2 missed our pass mark (0.2 eV and 25%, with differences under 50% off and 85% right in sign). RPBE met it. Trends between faces are barely tested. No measured case had a halogen, a precursor or a large ligand, or was on Mo or a silicide. In all 26 whole reactions that were checked against tabulated enthalpies (of metal halides, carbonyls and RuO₄), all four methods put the way from the gaseous precursor to the film too far uphill, by a mean 1.6 to 1.9 eV a molecule (47% to 57% of the mean size). Their spread doesn't show this error, and how it's shared among the steps is unknown."], "members": [{"member": "Al₃Ti(110)", "note": "On the lowest proposed path DFT couldn't converge this step's saddle, so the barrier is only an estimate, which may be too high or too low. ", "rev-vdW-DF2": 0.4, "r²SCAN+rVV10": 0.42, "optB88-vdW": 0.41, "RPBE": 0.69}, {"member": "γ-TiAl(110)", "note": "AlH(CH3)2Cl* is 0.19 eV higher in rev-vdW-DF2 in the lowest pose found with no bond past the usual limit. ", "rev-vdW-DF2": 0.84, "r²SCAN+rVV10": 1.07, "optB88-vdW": 0.7, "RPBE": 0.93}], "agreement": {"margin": 0.05, "all methods but RPBE": {"on_each_member's_sign": {"agree": 2, "disagree": 0}, "on_each_pair's_order": {"agree": 1, "disagree": 0}}, "all methods": {"on_each_member's_sign": {"agree": 2, "disagree": 0}, "on_each_pair's_order": {"agree": 1, "disagree": 0}}, "r²SCAN+rVV10 against rev-vdW-DF2": {"on_each_member's_sign": {"agree": 2, "disagree": 0}, "on_each_pair's_order": {"agree": 1, "disagree": 0}, "mean_difference": 0.125, "mean_absolute_difference_as_percent_of_the_mean_size": 20.2, "mean_absolute_difference_in_changes_between_members_as_percent_of_their_mean_size": 47.7}, "optB88-vdW against rev-vdW-DF2": {"on_each_member's_sign": {"agree": 2, "disagree": 0}, "on_each_pair's_order": {"agree": 1, "disagree": 0}, "mean_difference": -0.065, "mean_absolute_difference_as_percent_of_the_mean_size": 12.1, "mean_absolute_difference_in_changes_between_members_as_percent_of_their_mean_size": 34.1}, "RPBE against rev-vdW-DF2": {"on_each_member's_sign": {"agree": 2, "disagree": 0}, "on_each_pair's_order": {"agree": 1, "disagree": 0}, "mean_difference": 0.19, "mean_absolute_difference_as_percent_of_the_mean_size": 30.6, "mean_absolute_difference_in_changes_between_members_as_percent_of_their_mean_size": 45.5}}}]}